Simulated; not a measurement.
{"formula": "ZnSe2", "space_group": "Pa-3", "property": "dielectric response", "method": {"name": "r²SCAN perturbation theory, at 0 K", "program": "dft", "known_error": "In our tests against measurements, in r²SCAN, electronic permittivities of main-group and closed-shell compounds were typically 4% too high (65 crystals), and static ones from 20 to 40 were 16% off (20, mostly measured at room temperature)."}, "notes": ["In our tests on crystals that have gaps under 1.5 eV and no Pb or Bi, the electronic permittivity was up to 40% off.", "The indices and the reflectance, at normal incidence, hold well below the gap and above the vibrations, and the polarisability is by Clausius and Mossotti's relation.", "Tensors have x along a and y in the plane of a and b, and a Born tensor is that of the atom at its site's listed position, with a row for each direction of the field.", "The listed frequencies are harmonic, at Γ and transverse, with each degenerate set given once. Stability away from Γ wasn't calculated.", "The remaining notes are on the crystal's structure and ground state.", "The gap in r²SCAN is typically 20 to 30% too narrow, by our tests."], "caution": "Some of these results are doubtful; see the notes after them.", "values": {"static_permittivity": 20.9, "electronic_permittivity": 10.2, "ionic_permittivity": 10.7, "refractive_index": 3.2, "principal_refractive_indices": [3.196, 3.196, 3.196], "birefringence": 0.0, "reflectance_below_the_gap": 0.274, "electronic_polarisability_Å3_per_formula_unit": 11.3, "static_permittivity_tensor": [[20.9, 0, 0], [0, 20.9, 0], [0, 0, 20.9]], "electronic_permittivity_tensor": [[10.2, 0, 0], [0, 10.2, 0], [0, 0, 10.2]], "born_charges_e": [{"site": "Zn", "mean": 3.0, "tensor": [[3.0, 0.12, -0.26], [-0.26, 3.0, 0.12], [0.12, -0.26, 3.0]]}, {"site": "Se", "mean": -1.5, "tensor": [[-1.5, 0.36, 0.37], [0.37, -1.5, 0.36], [0.36, 0.37, -1.5]]}], "infrared_active_frequencies_cm-1": [58, 92, 123, 141, 160], "permittivity_that_each_adds": [0.0, 1.64, 8.03, 0.07, 0.91], "other_optical_frequencies_cm-1": [67, 86, 130, 132, 142, 153, 155, 271, 274], "highest_polar_longitudinal_frequency_cm-1": 183}, "structure": {"cell": {"a": 6.307}, "sites": [["Zn", "4a", 0, 0, 0], ["Se", "8c", 0.3917, 0.3917, 0.3917]], "relaxed_in": "r²SCAN", "starting_structure": "a calculated one from the Materials Project"}, "ground_state": {"method": "r²SCAN", "program": "dft", "energy_above_hull_meV_per_atom": 135, "magnetic_order": "none"}, "notes_on_the_results": {"notes": ["The k-mesh may be coarse for the vibrations. It wasn't refined further, since a small error in their forces would change the static permittivity by under 4%.", "The least direct gap is only 1.35 eV in r²SCAN, whose gaps are usually too narrow, so the electronic permittivity and the figures that follow from it may be too large. In our tests r²SCAN's ε∞ was 7% above measurement in GaAs, but 29% in Cu₂O, whose band edge has d states.", "Of the 10.7 that the ions add to the mean permittivity, 8.03 comes from the vibration at 123 cm⁻¹ (kinetic energy 54% Zn and 46% Se), 1.64 from that at 92 cm⁻¹ (56% Zn and 44% Se) and 0.91 from that at 160 cm⁻¹ (85% Se and 15% Zn). The polar vibrations' mean frequency, weighted by what each adds and taken over inverse squares, is 118 cm⁻¹.", "The lowest optical vibration's kinetic energy is 85% Zn and 15% Se, and the highest one's 100% Se.", "The structure's symmetry forbids piezoelectricity."]}, "run_times": {"this_property": ["r²SCAN DFPT Γ-point phonons, permittivity and Born charges with their ground state (12 atoms, 5×5×5 k-mesh, further k-points of its own for the field's response): 98 s on 4 vCPUs (AMD EPYC 9R45)."]}}